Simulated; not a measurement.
{"formula": "Hg3Se2Br2", "space_group": "C2/m", "property": "orbital make-up of the electronic states", "method": {"name": "r²SCAN+rVV10, with Löwdin's projections of the states", "program": "our DFT code", "known_error": "In our tests on 61 crystals, our DFT code and VASP agreed within 0.05 eV on a centre and 1 point on a share nine times in ten, but another choice of orbitals often changes a share by 10 to 60% of itself, and typically moves a centre by 0.1 eV, or by 0.3 for an early metal's d and 0.7 for a metal's p."}, "notes": ["Our DFT code projects the states on free atoms' orbitals, made orthogonal by Löwdin's method, and our own script averages over energy, so counts and shares are approximate.", "A shell's centre is the mean energy of the middle 80% of its filled states, over all its element's atoms, and its marks are the means around their 10% and 90% points. Its count includes its share of the bonds, so a formally empty shell has one too.", "Energies are from the valence-band top, and states are counted down to −17 eV. A shell may have gaps between its marks, so its centre is a mean and needn't be a level. Weight in a distant band can pull a mark far out, and the centre too.", "The shares of the highest filled and the lowest empty state are means over any states that are degenerate with them. Those within 0.3 eV can differ, since a flatter band nearby can outweigh that state.", "These states are calculated without spin–orbit coupling, which would split Br 4p, Hg 5d and Se 4p.", "The remaining notes are on the crystal's structure and ground state.", "The gap in r²SCAN+rVV10 is typically 20 to 30% too narrow, by our tests."], "caution": "Some of these results are doubtful; see the notes after them.", "values": {"filled_shells": {"Hg 5d": {"electrons_per_atom": 9.9, "centre_eV": -6.02, "lower_mark_eV": -6.8, "upper_mark_eV": -5.2}, "Se 4p": {"electrons_per_atom": 4.6, "centre_eV": -2.36, "lower_mark_eV": null, "upper_mark_eV": -0.6}, "Br 4p": {"electrons_per_atom": 5.7, "centre_eV": -1.42, "lower_mark_eV": -3.8, "upper_mark_eV": -0.4}}, "shares_within_0.3_eV_of_the_valence_band_top_percent": {"Br 4p": 60, "Se 4p": 26, "Hg 5d": 8, "the rest": 5}, "shares_within_0.3_eV_of_the_conduction_band_bottom_percent": {"Se 4p": 35, "Hg 5d": 5, "Br 4p": 4, "the rest": 56}, "shares_of_the_highest_filled_state_percent": {"Br 4p": 58, "Se 4p": 28, "Hg 5d": 9, "the rest": 5}, "shares_of_the_lowest_empty_state_percent": {"Se 4p": 36, "Hg 5d": 6, "Br 4p": 1, "the rest": 57}}, "structure": {"cell": {"a": 17.515, "b": 9.339, "c": 9.889, "beta": 90.53}, "sites": [["Hg", "4e", 0.25, 0.25, 0], ["Hg", "4g", 0, 0.2382, 0], ["Hg", "4i", 0.2262, 0, 0.2842], ["Hg", "4i", 0.4723, 0, 0.7263], ["Hg", "8j", 0.1231, 0.224, 0.7044], ["Se", "8j", 0.0202, 0.232, 0.2535], ["Se", "8j", 0.2334, 0.268, 0.2538], ["Br", "4i", 0.1173, 0, 0.5057], ["Br", "4i", 0.1272, 0, 0.9764], ["Br", "4i", 0.3762, 0, 0.4718], ["Br", "4i", 0.3768, 0, 0.0259]], "relaxed_in": "r²SCAN+rVV10", "starting_structure": "a measured one from the Crystallography Open Database"}, "ground_state": {"method": "r²SCAN+rVV10", "program": "our DFT code", "energy_above_hull_meV_per_atom": 0, "magnetic_order": "none"}, "notes_on_the_results": {"notes": ["Part of Se 4p lies far down, among the s bands, which pull its lower mark down to −6.0 eV, so that isn't given as a value.", "The rest of the states lies in shells that aren't named, such as most elements' outer s, or in no orbital, as between the atoms. At the conduction-band bottom it is so large that the named shells are a poor description. Most metals' empty p shells aren't projected on, so their neighbours' counts and shares take in part of that weight."]}, "run_times": {"this_property": ["Our DFT code, r²SCAN+rVV10 single point with density of states (28 atoms, 3×3×3 k-mesh, 294-point k-mesh for the density of states): 1.7 min on 16 vCPUs (AMD EPYC)."]}}